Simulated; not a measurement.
{"material": "amorphous Hf₅₇Si₃₅Ta₈ oxide", "family": "amorphous high-κ oxides", "design": {"base": "Hf", "second": "Si", "second_percent": 35, "third": "Ta", "third_percent": 8, "fourth": null, "fourth_percent": 0, "nitrogen": 0}, "nominal_atomic_percent": {"Hf": 18.75, "O": 67.11, "Si": 11.51, "Ta": 2.63}, "method": "One cell of this glass, which learned potentials quenched from the melt and DFT then relaxed. One cell's values scatter about the glass's. Springs kept the hot anions from pairing. So fast a quench leaves more disorder than a real glass has, and the composition may really crystallise or unmix. VASP then calculated the cells in r²SCAN+rVV10 at one k-point, without spin. A cell counts as relaxed if no force is over 0.15 eV/Å. A learned potential proposes how the ions follow a strain or a field, and directions in which it slides are pinned. That can leave one cell's modulus a fifth too high. The moduli are Voigt's averages, an upper bound. Neighbours are counted within 1.32 times the cation's usual distance to its three nearest anions, and their means are over the cations. The mean bond length averages each kind of bond's median. The formation energy is from the elements' crystals and molecules, whose runs had their own cutoff and k-meshes, with no correction. The electrons' responses are plain r²SCAN's. The spectrum is of independent electrons on a finer mesh, with the empty bands raised by HSE06's shift. Tauc's line is fitted where α is 30,000 to 200,000 per cm, and no gap is given where it ends well below the cells' lowest transitions. The index is at 633 nm, from ε∞ in a finite field, with that spectrum's dispersion.", "check_against_measurements": {"summary": "Against measurements on dense films and bulk glasses of oxides and oxynitrides, this method's mean error, and its root-mean-square error in a change, were: density 1% low and 5% (45 cases); Young's modulus 18% low and 21% (29 cases); index 1% high and 3% (34 cases); dielectric constant κ 3% low and 37% (76 cases); Tauc gap 13% low and 23% (31 cases, and 1 with no value). Over amorphous materials of all sorts, they were 1% high and 2% for 50 bond lengths, and 1% high and 13% for 53 coordination numbers. No formation energy or thermal conductivity was compared.", "properties": {"density": {"bar": "met", "least_change_taken_as_resolved": "12%"}, "Young's modulus": {"bar": "missed, with an error in a change of 21% (23% among films), against a bar of 11% and 64% for predicting no change", "least_change_taken_as_resolved": "26%"}, "refractive index": {"bar": "missed, with an error in a change of 4.1% among films, against a bar of 3.5% and 19% for predicting no change", "least_change_taken_as_resolved": "7%"}, "dielectric constant κ": {"bar": "missed, with an error in a change of 37% (45% among films), against a bar of 15% and 90% for predicting no change", "least_change_taken_as_resolved": "57%"}, "Tauc gap": {"bar": "missed, with an error in a change of 23%, against a bar of 9% and 39% for predicting no change", "least_change_taken_as_resolved": "26%"}, "mean bond length": {"bar": "missed, with an error in a change of 2.7% among films, against a bar of 2% and 22% for predicting no change", "least_change_taken_as_resolved": "4%"}, "mean coordination number": {"bar": "missed, with an error in a change of 13% (15% among films), against a bar of 10% and 69% for predicting no change", "least_change_taken_as_resolved": "17%"}}}, "atoms_in_the_cell": {"Hf": 19, "O": 65, "Si": 11, "Ta": 2}, "density_g_per_cm3": 6.802, "youngs_modulus_gpa": 114.562, "mean_coordination": 5.438, "mean_bond_length_angstrom": 1.984, "formation_energy_ev_per_atom": -3.385, "static_dielectric_constant": 12.303, "refractive_index": 1.89, "tauc_gap_ev": 5.072, "bulk_modulus_gpa": 98.324, "shear_modulus_gpa": 43.866, "electronic_dielectric_constant": 3.482, "hse06_gap_between_levels_at_gamma_ev": 4.888, "failures": [], "structure_from_the_learned_potential": {"cubic_cell_side_angstrom": 10.785, "positions_angstrom": {"Hf": [[0.003, 3.485, 9.49], [0.063, 0.993, 6.626], [5.944, 3.94, 5.134], [2.435, 5.222, 1.094], [8.045, 2.517, 7.592], [7.0, 7.166, 9.749], [3.827, 7.129, 6.01], [0.938, 9.674, 10.043], [10.294, 10.058, 2.425], [8.28, 9.887, 7.665], [6.629, 7.838, 5.389], [3.453, 10.508, 1.256], [0.883, 8.779, 5.613], [4.866, 1.612, 7.057], [2.358, 8.021, 2.866], [5.333, 7.153, 2.383], [2.307, 3.147, 5.64], [9.999, 7.246, 8.64], [7.922, 0.549, 4.416]], "O": [[10.231, 5.058, 5.542], [2.957, 9.095, 6.124], [0.368, 7.191, 6.843], [7.882, 0.974, 0.676], [6.311, 5.275, 9.781], [10.015, 9.216, 8.834], [6.206, 2.892, 0.393], [10.122, 2.589, 7.821], [7.862, 4.289, 6.56], [8.637, 0.708, 8.953], [9.463, 8.181, 1.651], [1.462, 9.531, 1.408], [4.01, 8.537, 1.624], [8.119, 7.59, 8.032], [9.79, 0.656, 3.746], [3.409, 3.594, 1.333], [0.44, 7.59, 10.296], [8.911, 6.453, 10.25], [4.994, 10.375, 10.716], [7.487, 9.66, 5.575], [1.088, 6.654, 1.988], [1.063, 0.302, 8.414], [9.147, 5.704, 2.177], [8.77, 0.978, 6.38], [8.201, 3.401, 1.841], [0.503, 2.491, 5.49], [8.175, 9.905, 2.721], [1.946, 5.01, 6.24], [6.23, 0.108, 7.725], [5.012, 7.766, 9.494], [3.183, 6.726, 7.831], [8.297, 6.765, 5.586], [4.125, 1.28, 2.19], [2.763, 8.798, 9.438], [10.123, 9.732, 6.428], [6.087, 2.832, 8.484], [6.904, 1.51, 2.977], [7.018, 9.275, 9.325], [2.995, 9.931, 3.531], [0.389, 8.786, 3.696], [1.503, 0.037, 5.416], [3.909, 0.538, 8.579], [8.262, 3.535, 9.421], [5.347, 8.264, 6.883], [0.458, 4.864, 0.286], [4.247, 0.6, 5.436], [5.481, 5.878, 5.559], [7.875, 4.589, 4.136], [7.194, 7.657, 3.344], [5.158, 3.493, 3.411], [4.865, 7.914, 4.199], [2.18, 7.25, 4.722], [6.633, 2.089, 5.859], [3.532, 6.199, 2.485], [10.145, 2.129, 10.718], [3.106, 6.193, 10.38], [6.874, 7.983, 0.936], [2.631, 1.937, 7.266], [10.77, 5.245, 8.203], [1.816, 2.755, 9.429], [2.665, 2.92, 3.728], [10.081, 10.475, 0.354], [6.45, 5.474, 2.054], [2.311, 0.48, 10.48], [4.362, 3.408, 6.167]], "Si": [[7.915, 8.424, 2.126], [8.636, 5.228, 5.486], [7.838, 4.821, 2.482], [3.069, 10.389, 5.088], [3.428, 7.316, 9.286], [2.362, 1.275, 8.886], [0.508, 5.545, 6.668], [3.881, 2.801, 2.672], [6.662, 3.687, 9.803], [9.156, 0.9, 10.499], [7.19, 2.165, 1.517]], "Ta": [[10.309, 6.465, 0.898], [5.187, 9.775, 9.004]]}}, "structure_relaxed_by_dft": {"cubic_cell_side_angstrom": 10.759, "positions_angstrom": {"Hf": [[10.743, 3.483, 9.473], [0.06, 0.999, 6.606], [5.945, 3.936, 5.135], [2.413, 5.189, 1.103], [8.017, 2.498, 7.579], [6.988, 7.154, 9.71], [3.807, 7.1, 6.008], [0.931, 9.646, 10.017], [10.282, 10.049, 2.418], [8.255, 9.861, 7.637], [6.61, 7.809, 5.391], [3.451, 10.472, 1.257], [0.878, 8.769, 5.592], [4.844, 1.628, 7.058], [2.353, 7.985, 2.866], [5.315, 7.124, 2.379], [2.316, 3.139, 5.613], [9.975, 7.232, 8.598], [7.903, 0.541, 4.416]], "O": [[10.23, 5.045, 5.508], [2.956, 9.074, 6.11], [0.373, 7.178, 6.819], [7.832, 0.95, 0.663], [6.274, 5.271, 9.75], [9.983, 9.194, 8.814], [6.171, 2.885, 0.393], [10.089, 2.578, 7.805], [7.86, 4.278, 6.542], [8.615, 0.709, 8.922], [9.447, 8.172, 1.649], [1.463, 9.509, 1.404], [4.007, 8.506, 1.622], [8.093, 7.565, 7.973], [9.778, 0.656, 3.76], [3.427, 3.583, 1.316], [0.449, 7.568, 10.252], [8.892, 6.444, 10.211], [4.982, 10.337, 10.692], [7.464, 9.633, 5.574], [1.081, 6.635, 1.986], [1.054, 0.298, 8.396], [9.124, 5.688, 2.169], [8.746, 0.977, 6.357], [8.184, 3.372, 1.818], [0.5, 2.513, 5.485], [8.158, 9.891, 2.732], [1.972, 5.013, 6.206], [6.216, 0.124, 7.707], [5.005, 7.741, 9.479], [3.154, 6.704, 7.829], [8.296, 6.747, 5.54], [4.152, 1.268, 2.18], [2.772, 8.789, 9.419], [10.095, 9.71, 6.417], [6.06, 2.832, 8.461], [6.882, 1.509, 2.984], [7.009, 9.247, 9.297], [2.996, 9.903, 3.518], [0.391, 8.769, 3.679], [1.507, 0.05, 5.406], [3.891, 0.535, 8.562], [8.235, 3.532, 9.404], [5.32, 8.258, 6.893], [0.451, 4.85, 0.284], [4.244, 0.62, 5.418], [5.487, 5.873, 5.575], [7.866, 4.556, 4.118], [7.166, 7.654, 3.343], [5.159, 3.493, 3.406], [4.844, 7.88, 4.205], [2.161, 7.238, 4.726], [6.616, 2.093, 5.859], [3.511, 6.174, 2.497], [10.106, 2.123, 10.702], [3.099, 6.183, 10.386], [6.863, 7.957, 0.928], [2.622, 1.936, 7.252], [10.748, 5.226, 8.171], [1.799, 2.758, 9.411], [2.66, 2.897, 3.698], [10.05, 10.441, 0.348], [6.435, 5.455, 2.043], [2.299, 0.483, 10.465], [4.353, 3.415, 6.154]], "Si": [[7.893, 8.413, 2.122], [8.634, 5.209, 5.457], [7.822, 4.79, 2.467], [3.072, 10.37, 5.074], [3.423, 7.294, 9.283], [2.348, 1.274, 8.879], [0.526, 5.535, 6.64], [3.894, 2.789, 2.656], [6.63, 3.688, 9.783], [9.119, 0.89, 10.474], [7.153, 2.145, 1.512]], "Ta": [[10.278, 6.461, 0.894], [5.168, 9.75, 8.966]]}}, "run_times": ["melt and quench on the learned potential PET-MAD-S 1.6 (with VASP's single points, to correct its pressure), 6 runs (97 to 101 atoms): 4,766 to 6,353 s each on 4 vCPUs (AMD EPYC, Intel Xeon).", "r²SCAN+rVV10 relaxation in VASP, 6 runs (97 to 101 atoms): 282 to 1,496 s each on 16 vCPUs (AMD EPYC, Intel Xeon).", "r²SCAN response to a field in VASP, 4 runs (97 to 101 atoms): 2,161 to 2,427 s each on 16 vCPUs (AMD EPYC).", "r²SCAN response to a field in VASP (again, by damped steps, as the Born charges had missed their sum rule) (100 atoms): 2,814 s on 16 vCPUs (Intel Xeon).", "r²SCAN+rVV10 force constants in VASP, 4 runs (97 to 101 atoms): 531 to 1,106 s each on 16 vCPUs (AMD EPYC, Intel Xeon).", "r²SCAN+rVV10 elastic constants in VASP, 6 runs (97 to 101 atoms): 953 to 1,765 s each on 16 vCPUs (AMD EPYC, Intel Xeon).", "HSE06 levels in VASP, 4 runs (97 to 101 atoms): 152 to 253 s each on 16 vCPUs (AMD EPYC).", "r²SCAN optical spectrum in VASP, 4 runs (97 to 101 atoms): 473 to 924 s each on 16 vCPUs (AMD EPYC, Intel Xeon)."]}